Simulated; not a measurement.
{"molecule": "TeOF", "what": "The cross section and rate for the ionisation of fluorooxotellurium by electrons, with its polarisability, in the gas", "formula": "FOTe", "about": "Each species is calculated as one molecule in vacuum, in its lowest form found. Molecules are chosen to fill series, and some have never been made.", "series": ["The ions of MOF, in the gas", "The ions of Te(O)X, in the gas", "The ions of TeOₙF, in the gas", "The ions of TeOFₙ, in the gas"], "method": {"structure": "The lowest form found of the neutral, a doublet, from starts that the learned potential OrbMol-v2 proposed. It was relaxed in ωB97X-D3(BJ), in PySCF.", "cross_section": "The binary-encounter-Bethe (BEB) model of Kim and Rudd (Phys. Rev. A 50, 3954), a formula with no fitted constant, on the binding and kinetic energies of Hartree–Fock orbitals from PySCF 2.15.1. Those are in def2-TZVP. The level with the largest share (85%) of the orbital that ωB97X-D3(BJ)'s ion lacks is moved to ωB97M-V's vertical ionisation energy, as is any that lies above that, and the others keep Hartree–Fock's energies, which are often too deep. The rates depend strongly on those levels, so they're rougher than the peak. It's the total over all the ions that a collision gives, but leaves out excitation followed by autoionisation. Orbitals of like energies are listed together. Atoms beyond Ne have that basis uncontracted, and SBKJC core potentials, after Huo and Kim (Chem. Phys. Lett. 319, 576). Ionisation from those cores is left out.", "on_G₀W₀'s_levels": "The same sum, on ωB97X-D3(BJ)'s orbitals in that basis, with their binding energies from PySCF's G₀W₀ (density-fitted, by analytic continuation), and with no level moved. Each estimates a band of the photoelectron spectrum, without spin–orbit coupling, though beyond about 20 eV a real band often breaks up into satellites. Levels that DFT puts deeper than 40 eV only keep DFT's energies, and are marked so. A level's make-up is Löwdin's, in the free atoms' orbitals. Each spin has levels of its own, which only roughly stand for the ion's multiplets.", "dipole_and_polarisability": "ωB97M-V without its VV10 term, in PySCF, with all electrons in x2c-TZVPPall and diffuse functions. The polarisability is the electronic part alone, from the dipole in small static fields."}, "checks_against_measurements": ["On 13 measured peak cross sections of main-group molecules (etchants, CO2 and halides of Si, Ga, Ge and Sn), BEB on Hartree–Fock's levels is off by a mean of 1.54 Å² (20.6%), and it misses the limits that were set beforehand (20% in values, 50% in their differences, and 85% of those with the right sign). Its mean signed error is -9.8%, and its largest is 3.71 Å². Its differences between related molecules are 38% off, and 10 of the 11 that are clearly not zero have the right sign. On those 13, BEB on G₀W₀'s levels is off by 22.7%, and misses the limits too. On 7 more (alcohols, oxides of nitrogen and C2H2), which are too few to judge, the two are off by 12.5% and 20.6%, or 16.1% and 19.5% with a rough value for SiMe4.", "The rates, and the cross sections away from the peak, aren't checked.", "On 240 measured photoelectron bands up to 20 eV, of 50 small closed-shell molecules with no metal (matched in order), G₀W₀ is off by a mean of 0.24 eV (1.6%) and at most 1.0 eV, which passes the limit of 3% that was set beforehand. On 58 measured first bands of closed shells, many with heavy atoms, G₀W₀ is off by a mean of 0.15 eV (1.3%) and at most 0.5 eV, which passes the limit of 3% that was set beforehand. Radicals' aren't checked.", "On 16 measured polarisabilities (of hydrides, halides, three metallocenes and OsO4), ωB97M-V is off by a mean of 0.31 Å³ (3.6%), which passes the limit of 6% that was set beforehand, as do its trends. It had no case like this one, so this counts as unchecked."], "vertical_ionisation_energy_eV": {"ωB97M-V": 9.55, "PBE0-D3(BJ)": 9.59, "r²SCAN-D4": 9.47, "B2GP-PLYP-D3(BJ)": 9.25, "CCSD(T)": 9.25}, "Hartree–Fock_orbitals_[binding_eV,kinetic_eV,electrons]": [[9.9, 23.0, 1, "moved to the ionisation energy"], [10.5, 27.0, 1], [13.1, 48.2, 1], [14.1, 52.9, 2], [15.2, 59.4, 1], [17.2, 63.7, 2], [17.7, 66.2, 1], [17.8, 77.4, 3], [18.1, 74.1, 1], [22.1, 43.4, 1], [23.0, 37.1, 1], [34.2, 67.2, 1], [37.0, 75.5, 1], [42.6, 102.2, 2], [560.6, 794.7, 2], [715.2, 1013.5, 2]], "BEB_cross_section_Å²": {"10 eV": 0.0394, "12 eV": 0.318, "15 eV": 0.835, "20 eV": 1.95, "30 eV": 3.85, "50 eV": 5.56, "70 eV": 6.07, "100 eV": 6.09, "200 eV": 5.09, "500 eV": 3.13, "1000 eV": 1.93}, "its_peak": {"eV": 84, "Å²": 6.14}, "BEB_rate_coefficient_for_Maxwellian_electrons_m³_per_s": {"kT = 2 eV": {"value": 1.5e-16, "with_the_methods'_highest_and_lowest_ionisation_energies": [1.5e-16, 1.7e-16]}, "kT = 3 eV": {"value": 1.2e-15, "with_the_methods'_highest_and_lowest_ionisation_energies": [1.2e-15, 1.3e-15]}, "kT = 5 eV": {"value": 7.4e-15, "with_the_methods'_highest_and_lowest_ionisation_energies": [7.4e-15, 7.8e-15]}, "kT = 10 eV": {"value": 3.9e-14, "with_the_methods'_highest_and_lowest_ionisation_energies": [3.9e-14, 4e-14]}}, "on_G₀W₀'s_levels": {"G₀W₀_levels_[binding_eV,kinetic_eV,electrons,make-up]": [[9.4, 34.6, 1, "67% Te 5p, 25% O 2p"], [11.5, 44.3, 1, "62% O 2p, 29% Te 5p"], [11.5, 58.7, 1, "78% O 2p"], [11.8, 60.5, 1, "80% O 2p"], [12.6, 53.6, 1, "56% O 2p, 20% Te 5p"], [13.0, 56.0, 2, "63% O 2p"], [15.4, 75.3, 3, "84% F 2p"], [15.7, 71.3, 1, "81% F 2p"], [15.8, 62.7, 2, "58% F 2p"], [19.9, 40.1, 1, "52% Te 5s, 21% F 2p"], [20.8, 36.9, 1, "57% Te 5s"], [28.9, 67.5, 1, "72% O 2s"], [29.7, 69.9, 1, "74% O 2s"], [36.4, 101.6, 2, "89% F 2s"], [523.1, 793.9, 2, "100% O 1s", "DFT's"], [673.6, 1012.9, 2, "100% F 1s", "DFT's"]], "BEB_cross_section_Å²": {"10 eV": 0.047, "12 eV": 0.238, "15 eV": 0.916, "20 eV": 2.35, "30 eV": 4.51, "50 eV": 6.45, "70 eV": 7.02, "100 eV": 7.03, "200 eV": 5.86, "500 eV": 3.59, "1000 eV": 2.21}, "its_peak": {"eV": 84, "Å²": 7.1}, "BEB_rate_coefficient_for_Maxwellian_electrons_m³_per_s": {"kT = 2 eV": 1.5e-16, "kT = 3 eV": 1.3e-15, "kT = 5 eV": 8.5e-15, "kT = 10 eV": 4.6e-14}, "agreement": "Its first level, at 9.36 eV, is 2% below ωB97M-V's vertical ionisation energy without its spin–orbit shift. Its peak is 15% above that on Hartree–Fock's levels, and its rate at kT = 3 eV is 9% above theirs."}, "in_ωB97M-V": {"dipole_moment_D": 3.7, "mean_polarisability_Å³": 5.93}, "atoms_in_ωB97X-D3(BJ)_Å": "Te 0.000 0.000 0.000; O -0.264 0.415 1.710; F 1.512 -1.151 0.090", "run_times": ["ωB97X-D3(BJ) relaxations of a neutral species, with its vibrations, and its single points in four functionals and with spin–orbit coupling, and its ions at that structure, its Hartree–Fock orbitals and its dipole in small fields, in PySCF (3 atoms): 192 s on 4 vCPUs (AMD EPYC).", "ωB97X-D3(BJ) single points of a neutral and its cation, with the neutral's Hartree–Fock orbitals and G0W0 levels, in PySCF (3 atoms): 26 s on 4 vCPUs (AMD EPYC)."]}